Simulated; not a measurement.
{"molecule": "NMe", "what": "The cross section and rate for the ionisation of methylnitrogen by electrons, with its polarisability, in the gas", "formula": "CH3N", "ligands": {"Me": "methyl"}, "about": "Each species is calculated as one molecule in vacuum, in its lowest form found. Molecules are chosen to fill series, and some have never been made.", "series": ["The ions of MMe, in the gas", "The ions of NX, in the gas"], "method": {"structure": "The lowest form found of the neutral, a triplet, from starts that the learned potential OrbMol-v2 proposed. It was relaxed in ωB97X-D3(BJ), in PySCF.", "cross_section": "The binary-encounter-Bethe (BEB) model of Kim and Rudd (Phys. Rev. A 50, 3954), a formula with no fitted constant, on the binding and kinetic energies of Hartree–Fock orbitals from PySCF 2.15.1. Those are in def2-TZVP. The level with the largest share (95%) of the orbital that ωB97X-D3(BJ)'s ion lacks is moved to ωB97M-V's vertical ionisation energy, as is any that lies above that, and the others keep Hartree–Fock's energies, which are often too deep. The rates depend strongly on those levels, so they're rougher than the peak. It's the total over all the ions that a collision gives, but leaves out excitation followed by autoionisation. Orbitals of like energies are listed together.", "on_G₀W₀'s_levels": "The same sum, on ωB97X-D3(BJ)'s orbitals in that basis, with their binding energies from PySCF's G₀W₀ (density-fitted, by analytic continuation), and with no level moved. Each estimates a band of the photoelectron spectrum, without spin–orbit coupling, though beyond about 20 eV a real band often breaks up into satellites. Levels that DFT puts deeper than 40 eV only keep DFT's energies, and are marked so. A level's make-up is Löwdin's, in the free atoms' orbitals. Each spin has levels of its own, which only roughly stand for the ion's multiplets.", "dipole_and_polarisability": "ωB97M-V without its VV10 term, in PySCF, with all electrons in x2c-TZVPPall and diffuse functions. The polarisability is the electronic part alone, from the dipole in small static fields."}, "checks_against_measurements": ["On 13 measured peak cross sections of main-group molecules (etchants, CO2 and halides of Si, Ga, Ge and Sn), BEB on Hartree–Fock's levels is off by a mean of 1.54 Å² (20.6%), and it misses the limits that were set beforehand (20% in values, 50% in their differences, and 85% of those with the right sign). Its mean signed error is -9.8%, and its largest is 3.71 Å². Its differences between related molecules are 38% off, and 10 of the 11 that are clearly not zero have the right sign. On those 13, BEB on G₀W₀'s levels is off by 22.7%, and misses the limits too. On 7 more (alcohols, oxides of nitrogen and C2H2), which are too few to judge, the two are off by 12.5% and 20.6%, or 16.1% and 19.5% with a rough value for SiMe4.", "The rates, and the cross sections away from the peak, aren't checked.", "On 240 measured photoelectron bands up to 20 eV, of 50 small closed-shell molecules with no metal (matched in order), G₀W₀ is off by a mean of 0.24 eV (1.6%) and at most 1.0 eV, which passes the limit of 3% that was set beforehand. On 58 measured first bands of closed shells, many with heavy atoms, G₀W₀ is off by a mean of 0.15 eV (1.3%) and at most 0.5 eV, which passes the limit of 3% that was set beforehand. Radicals' aren't checked.", "On 16 measured polarisabilities (of hydrides, halides, three metallocenes and OsO4), ωB97M-V is off by a mean of 0.31 Å³ (3.6%), which passes the limit of 6% that was set beforehand, as do its trends. It had no case like this one, so this counts as unchecked."], "vertical_ionisation_energy_eV": {"ωB97M-V": 10.92, "PBE0-D3(BJ)": 11.06, "r²SCAN-D4": 11.05, "B2GP-PLYP-D3(BJ)": 11.1, "CCSD(T)": 11.04}, "Hartree–Fock_orbitals_[binding_eV,kinetic_eV,electrons]": [[12.7, 44.6, 2, "moved to the ionisation energy"], [13.1, 45.7, 1], [15.0, 46.2, 1], [15.8, 26.3, 2], [17.6, 32.4, 2], [21.0, 44.1, 1], [24.0, 41.2, 1], [29.2, 43.3, 1], [33.2, 54.6, 1], [306.3, 435.9, 2], [424.0, 602.2, 2]], "BEB_cross_section_Å²": {"12 eV": 0.0936, "15 eV": 0.413, "20 eV": 1.28, "30 eV": 2.78, "50 eV": 4.15, "70 eV": 4.51, "100 eV": 4.49, "200 eV": 3.65, "500 eV": 2.18, "1000 eV": 1.33}, "its_peak": {"eV": 81, "Å²": 4.55}, "BEB_rate_coefficient_for_Maxwellian_electrons_m³_per_s": {"kT = 2 eV": {"value": 6.4e-17, "with_the_methods'_highest_and_lowest_ionisation_energies": [5.8e-17, 6.4e-17]}, "kT = 3 eV": {"value": 6.1e-16, "with_the_methods'_highest_and_lowest_ionisation_energies": [5.8e-16, 6.1e-16]}, "kT = 5 eV": {"value": 4.6e-15, "with_the_methods'_highest_and_lowest_ionisation_energies": [4.5e-15, 4.6e-15]}, "kT = 10 eV": {"value": 2.7e-14, "with_the_methods'_highest_and_lowest_ionisation_energies": [2.7e-14, 2.7e-14]}}, "on_G₀W₀'s_levels": {"G₀W₀_levels_[binding_eV,kinetic_eV,electrons,make-up]": [[11.3, 47.9, 2, "78% N 2p"], [12.5, 47.4, 1, "61% N 2p"], [13.9, 48.2, 1, "62% N 2p"], [15.4, 26.9, 2, "59% C 2p, 32% H 1s"], [16.4, 29.3, 2, "50% C 2p, 27% H 1s"], [19.9, 44.5, 1, "31% N 2s, 29% C 2p"], [21.5, 43.5, 1, "29% H 1s, 24% C 2s"], [26.4, 45.8, 1, "36% C 2s, 32% N 2s"], [28.2, 52.4, 1, "50% N 2s, 24% C 2s"], [280.4, 435.4, 2, "99% C 1s", "DFT's"], [393.0, 601.5, 2, "100% N 1s", "DFT's"]], "BEB_cross_section_Å²": {"12 eV": 0.0564, "15 eV": 0.396, "20 eV": 1.36, "30 eV": 2.97, "50 eV": 4.41, "70 eV": 4.78, "100 eV": 4.74, "200 eV": 3.84, "500 eV": 2.29, "1000 eV": 1.4}, "its_peak": {"eV": 80, "Å²": 4.81}, "BEB_rate_coefficient_for_Maxwellian_electrons_m³_per_s": {"kT = 2 eV": 5.9e-17, "kT = 3 eV": 6.1e-16, "kT = 5 eV": 4.8e-15, "kT = 10 eV": 2.9e-14}, "agreement": "Its first level, at 11.26 eV, is 3% above ωB97M-V's vertical ionisation energy. Its peak is 6% above that on Hartree–Fock's levels, and its rate at kT = 3 eV is 1% below theirs."}, "in_ωB97M-V": {"dipole_moment_D": 2.18, "mean_polarisability_Å³": 3.32}, "atoms_in_ωB97X-D3(BJ)_Å": "N 0.000 0.000 0.000; C -0.443 0.283 -1.310; H -1.523 0.492 -1.317; H -0.252 -0.571 -1.977; H 0.081 1.162 -1.715", "run_times": ["ωB97X-D3(BJ) relaxations of a neutral species, with its vibrations, and its single points in four functionals and with spin–orbit coupling, and its ions at that structure, its Hartree–Fock orbitals and its dipole in small fields, in PySCF (5 atoms): 79 s on 4 vCPUs (AMD EPYC).", "ωB97X-D3(BJ) single points of a neutral and its cation, with the neutral's Hartree–Fock orbitals and G0W0 levels, in PySCF (5 atoms): 9 s on 4 vCPUs (AMD EPYC)."]}